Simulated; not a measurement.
{"formula": "Rb3LaNp2O9", "space_group": "P-3m1", "property": "altermagnetism and spin splitting", "method": {"name": "r²SCAN+U (U = 1 eV on Np)", "program": "dft", "known_error": "Its classing of a given order agreed with a second analysis for all 137 antiferromagnets in our tests, so it is as sure as the calculated order and structure."}, "notes": ["In the calculated order, spins are opposed in all of the Np–Np pairs at 4.31 Å and in none at 6.18 Å. The real crystal's pattern can be another.", "The values leave out spin–orbit coupling.", "The remaining notes are on the crystal's structure and ground state.", "The moments on neptunium are the spins alone, without the orbital moment, which opposes the spin and is usually as large or larger. The real moments on neptunium, and their order, may be quite different, or they may vanish.", "With spin–orbit coupling a gap in r²SCAN+U is usually too narrow, so it needn't be nearer the real one than the gap without.", "r²SCAN+U can choose the wrong magnetic order, or give one to a crystal that really has none."], "structure": {"cell": {"a": 6.184, "c": 7.595}, "sites": [["Rb", "1a", 0, 0, 0], ["Rb", "2d", "1/3", "2/3", 0.3358], ["La", "1b", 0, 0, 0.5], ["Np", "2d", "1/3", "2/3", 0.8409], ["O", "3e", 0.5, 0, 0], ["O", "6i", 0.1803, 0.8197, 0.6874]], "relaxed_in": "r²SCAN+U (U = 1 eV on Np)", "starting_structure": "a calculated one from the Alexandria database"}, "values": {"is_altermagnet": false, "largest_spin_moment_within_a_sphere_μB": 1.08}, "ground_state": {"method": "r²SCAN+U", "program": "dft", "energy_above_hull_meV_per_atom": 25, "magnetic_order": "antiferromagnetic"}, "notes_on_the_results": {"notes": ["It isn't an altermagnet, since an inversion takes one spin's atoms to the other's, which makes the two spins' bands the same at every k-point. None of the orders that were searched is one."]}}